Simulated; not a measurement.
{"formula": "ScTiRhPt", "space_group": "F-43m", "property": "relaxed structure and formation energy", "method": {"name": "r²SCAN", "program": "dft", "known_error": "On alloys and other crystals with few anions or none in our tests, it missed measured formation enthalpies by 0.05 eV per atom and volumes by 1.5% on average. Its competing phases and elements may have used any of our builds. Put on one zero, their energies agreed within 0.13 meV per atom in nine of ten, but about one magnetic run in fifty ended in another state."}, "notes": ["A learned potential took the relaxation's first steps, and DFT finished it. No distortion of lower symmetry was looked for, except any that an order of spins or orbitals brings, so the crystal may be unstable against one.", "The values with spin–orbit coupling rest on a further run, with no atom moved. All the others leave it out.", "The hull is built from a list of measured and predicted phases of these elements, in the same method. Most of those were relaxed by a learned potential and then loosely by DFT, which in a few left the potential's cell as it was.", "In our tests the cohesive energies of 22 transition metals missed by 0.4 eV per atom on average, and a compound carries its elements' errors in proportion.", "The states at the Fermi level are averaged over about 0.1 eV.", "The formation energy is relative to hcp Sc (ferromagnetic in r²SCAN, unlike the real metal; the moments lower that metal by about 40 meV per Sc atom), ω-Ti (lower in r²SCAN than its usual form), fcc Rh and fcc Pt.", "Our list of phases has no other structure of this formula, so none was compared."], "caution": "Some of these results are doubtful; see the notes after them.", "values": {"formation_energy_eV_per_atom": -0.95, "energy_above_hull_meV_per_atom": 117, "cohesive_energy_eV_per_atom": 5.91, "band_gap_eV": 0.0, "states_at_fermi_level_per_eV_per_atom": 0.95, "unenhanced_sommerfeld_coefficient_mJ_per_K2_per_mol_of_atoms": 2.25, "density_g_per_cm3": 10.02, "volume_Å3_per_atom": 16.19, "magnetic_order": "none", "formation_energy_with_spin_orbit_eV_per_atom": -0.943, "band_gap_with_spin_orbit_eV": 0.0, "states_at_fermi_level_with_spin_orbit_per_eV_per_atom": 0.97, "dimensions_of_bonding": 3, "is_polar": false, "nearest_neighbours_Å": {"Sc–Pt": 2.76, "Sc–Rh": 2.76, "Ti–Rh": 2.76}, "neighbours": {"Sc": "4 Rh at 2.76 Å, 4 Pt at 2.76 Å and 6 Ti at 3.19 Å", "Ti": "4 Rh at 2.76 Å, 4 Pt at 2.76 Å and 6 Sc at 3.19 Å", "Rh": "4 Ti at 2.76 Å, 4 Sc at 2.76 Å and 6 Pt at 3.19 Å", "Pt": "4 Sc at 2.76 Å, 4 Ti at 2.76 Å and 6 Rh at 3.19 Å"}, "lowest_mixture_of_other_formulas": [{"formula": "ScPt", "space_group": "Cmcm", "share_of_atoms": 0.5, "formation_energy_eV_per_atom": -1.32, "structure_is_from": "OQMD"}, {"formula": "TiRh", "space_group": "Cmcm", "share_of_atoms": 0.5, "formation_energy_eV_per_atom": -0.814, "structure_is_by_analogy": true}], "energy_above_that_mixture_meV_per_atom": 117}, "structure": {"cell": {"a": 6.374}, "sites": [["Sc", "4a", 0, 0, 0], ["Ti", "4b", 0.5, 0.5, 0.5], ["Rh", "4c", 0.25, 0.25, 0.25], ["Pt", "4d", 0.75, 0.75, 0.75]], "relaxed_in": "r²SCAN", "before_relaxation": {"source": "a calculated one from the Alexandria database", "space_group": "F-43m", "cell": {"a": 6.406}, "sites": [["Sc", "4a", 0, 0, 0], ["Ti", "4b", 0.5, 0.5, 0.5], ["Rh", "4c", 0.25, 0.25, 0.25], ["Pt", "4d", 0.75, 0.75, 0.75]]}}, "notes_on_the_results": {"notes": ["In a separate calculation of its elastic constants at 0 K, a strain lowered the structure's energy, so it came out mechanically unstable. These values are for it undistorted.", "The ScPt in the mixture lies 15 meV per atom below a measured form, which is in space group Pm-3m (COD 1523662).", "No lower state came from starting with parallel or opposed spins."]}, "run_times": {"relaxation_and_ground_state": ["The learned potential PET-MAD, first guess at the structure, which DFT may not use (4 atoms): 9 s on 4 vCPUs (AMD EPYC).", "r²SCAN single point, 14 runs: from 4 s (4 atoms, 8×8×8 k-mesh, light settings) to 17 s (8 atoms, 256 k-points, spin-polarised, light settings) on 4 vCPUs, summing to 99 s.", "r²SCAN relaxation, 2 runs (4 atoms): 6 s (8×8×8 k-mesh, 4 steps) and 12 s (15×15×15 k-mesh, 5 steps) on 4 vCPUs (AMD EPYC).", "r²SCAN single point with band energies (4 atoms, 9×9×9 k-mesh, bands at 132 k-points): 15 s on 4 vCPUs (Intel Xeon).", "r²SCAN single point with density of states (4 atoms, 13×13×13 k-mesh): 17 s on 4 vCPUs (Intel Xeon).", "r²SCAN+SOC single point with density of states (4 atoms, 13×13×13 k-mesh): 15 s on 16 vCPUs (Intel Xeon).", "Together these used 15 vCPU-minutes."]}}